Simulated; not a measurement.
{"formula": "Rb2CuAlP2", "space_group": "Ibam", "property": "electric field gradients and quadrupole couplings", "method": {"name": "r²SCAN+rVV10", "program": "dft", "known_error": "In our tests on 74 crystals, 83 quadrupole couplings of various elements lay typically 10% from the measured ones, and within 25% four times in five, though small ones can be far off."}, "notes": ["The gradients are for atoms at rest. Vzz is the tensor's principal value of largest size. A coupling is the size of eQVzz/h, for the isotope's tabulated quadrupole moment Q (Stone, IAEA, INDC(NDS)-0833, 2021)."], "caution": "The crystal's structure or ground state is in some doubt; see the notes after the results.", "structure": {"cell": {"a": 5.798, "b": 16.17, "c": 5.895}, "sites": [["Rb", "8j", 0.2311, 0.1757, 0], ["Cu", "4a", 0, 0, 0.25], ["Al", "4b", 0.5, 0, 0.25], ["P", "8j", 0.2379, 0.4178, 0]], "relaxed_in": "r²SCAN+rVV10", "starting_structure": "a calculated one from the Alexandria database"}, "values": {"sites": {"Rb": {"Vzz_1e21_V_per_m2": -1.29, "asymmetry": 0.41, "isotope": "87Rb", "quadrupole_coupling_size_MHz": 4.17, "highest_NQR_line_MHz": 2.15}, "Cu": {"Vzz_1e21_V_per_m2": 1.66, "asymmetry": 0.19, "Vzz_axis": "along b", "isotope": "63Cu", "quadrupole_coupling_size_MHz": 8.82, "highest_NQR_line_MHz": 4.43}, "Al": {"Vzz_1e21_V_per_m2": 0.187, "asymmetry": 0.36, "isotope": "27Al", "quadrupole_coupling_size_MHz": 0.662, "highest_NQR_line_MHz": 0.194}, "P": {"Vzz_1e21_V_per_m2": 0.57, "asymmetry": 0.2}}}, "ground_state": {"method": "r²SCAN+rVV10", "program": "dft", "energy_above_hull_meV_per_atom": 58, "magnetic_order": "none"}, "notes_on_the_results": {"notes": ["By Löwdin's projections, Cu's d orbitals hold 9.81 electrons, and dxy + dx²−y² − (dxz + dyz)/2 − dz² is 0.00, with z along the axis of Vzz. These counts move charge from anions to cations, so they compare only between sites with like neighbours, and to about 0.03 electron. A positive imbalance makes Vzz more positive, but uneven p orbitals, which aren't counted, often outweigh it.", "The remaining notes are on the crystal's structure and ground state.", "The crystal's relaxation moved far from the starting structure.", "At its size, the gap in r²SCAN+rVV10 is typically 20 to 40% too narrow, by our tests, and can be under half the real one."]}, "run_times": {"this_property": ["r²SCAN+rVV10 single point with electric field gradients (12 atoms, 147 k-points): 23 s on 4 vCPUs (Intel Xeon).", "r²SCAN+rVV10 single point (12 atoms, 147 k-points): 31 s on 4 vCPUs (Intel Xeon).", "Together these used 3.6 vCPU-minutes."]}}